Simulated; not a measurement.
{"material": "amorphous SiO₂/largely crystalline HfO₂ with an oxide layer of 75% Al and 25% P", "family": "dipole layers between amorphous silica and largely crystalline hafnia", "design": {"dopant": "Al", "codopant": "P", "share": 25}, "added_cations_1e14_per_cm2": {"Al": 5.44, "P": 1.81}, "method": "Learned potentials made this structure. NEP89 quenched the two films, and PET-MAD relaxed them, and then, with every mass set to 25 u, melted the middle of the stack at 5000 K, held it at 3200 K for 4.5 ps, cooled it to 1400 K in 9 ps and then to 100 K, and relaxed it. r²SCAN at 500 eV (PAW, Γ point, dipole correction) then relaxed it for up to 12 steps, towards 0.12 eV/Å. Atoms tagged 0 stayed where the potentials put them, and those tagged 2 moved as one body. The undoped stacks' and crystalline oxides' values were calculated beforehand in the DFT code, with the same PAW files. A threshold shift is the vacuum step of a blank, which is the same stack with a layer of HfO₂, less this stack's. In trials with P alone, no chain of bonds joined the silica to the hafnia in 3 of 16 cells. The shift of such a cell is that of two separate faces with the oxide between them, and not of a bonded gate stack.", "check_against_measurements": "This method missed its check: for six elements, differences between mean shifts were 0.32 V off, where 0.25 was allowed and predicting no change gives 0.44. That supports a large change's direction, and not its size. The other quantities are unchecked. Measured with Al alone, in other stacks: +40 mV for each 10¹⁴/cm² (Suarez-Segovia et al., IEEE Electron Device Letters), and +0.12 V for 0.56 nm of its oxide (Zheng et al., IEEE Transactions on Electron Devices, 2022). No measured shift was compared for P.", "limits": "There is no silicon channel, gate metal or fixed charge, and the layer was put at the interface by hand. The potentials have no explicit long-range electrostatics. PET-MAD's energies favour large dipoles more than r²SCAN's do, so it probably exaggerates differences between layers. The slab's free faces can set its gap. The melt's height is fixed by an assumed volume for each oxide, which the added thickness mostly repeats.", "note": "This is one small glass. Its step scatters from glass to glass by 0.6 to 1.2 V, depending on the layer, so only the mean of many is a prediction. A state's shares are as the DFT code divides it among the atoms, and another division would give other shares.", "zero_of_the_shifts": "The blank only adds HfO₂ to HfO₂, which should shift nothing, yet its vacuum step lies 0.26 ± 0.05 V from that of the stack with no layer, for an unknown cause. So the zero of these shifts is unsure by about that much, and those from the blank were mostly more negative than the measured ones.", "threshold_shift_of_all_cells_V": {"mean": 0.041, "standard_error": 0.094, "cells": 127, "mean_from_the_stack_with_no_layer": 0.302}, "r2SCAN": {"vacuum_step_hafnia_less_silica_eV": -1.351, "slab_gap_eV": 4.415, "highest_filled_state_shares": {"O": 0.94, "Si": 0.01, "Hf": 0.01, "Al": 0.03, "P": 0.0}, "lowest_empty_state_shares": {"O": 0.4, "Si": 0.0, "Hf": 0.59, "Al": 0.0, "P": 0.0}, "threshold_shift_V": 0.383, "largest_force_left_eV_per_angstrom": 0.08, "dopants": {"Al": {"effective_coordination_number": 4.19, "oxygen_bond_angstrom": 1.789, "share_of_its_oxygens_on_Si": 0.21, "share_of_its_oxygens_on_Hf": 0.42}, "P": {"effective_coordination_number": 3.97, "oxygen_bond_angstrom": 1.535, "share_of_its_oxygens_on_Si": 0.25, "share_of_its_oxygens_on_Hf": 0.12}}, "Si_O_Si_bridges": 45, "oxygens_on_one_Si": 6, "O_O_bonds": 0}, "structure_from_the_learned_potentials": {"cell_angstrom": [10.5, 10.5, 29.0], "elements": "O O O Si O O Si O O Si Si Si O O Si Si O Si O Si O Si Si Si O O Si O Si O O O Si Si O O Si O O Si O O Si O O O O O O O O O O Si O Si Si O O Si O O O O O O O O Si O O O O Hf Hf O O O O O O O O Hf Hf O O Hf O O O Hf O O O O Hf Hf O O O O Hf O Hf O O O Hf O Hf Hf O O O O O Hf Hf Hf O O O Hf Hf O O Hf O Hf O O O Hf O Hf O O O O Hf O Hf O O O Al O Al O P Al O O Al P O O O Al O Al O O O O", "tags": "0110111100111100010000100000110111010111101111010000110011100111100010102121122122212112121111111122221112222122121112211221221112222211211222111111111111111111111111", "positions_angstrom": [[9.99, 1.163, 5.512], [7.726, 1.135, 10.984], [4.238, 7.555, 15.352], [6.334, 0.602, 7.302], [0.104, 8.496, 9.448], [6.985, 5.358, 13.105], [7.469, 3.957, 13.866], [10.278, 9.393, 11.959], [8.33, 4.993, 8.005], [7.31, 4.896, 9.269], [0.204, 1.894, 9.441], [4.563, 9.206, 9.83], [8.091, 9.008, 10.665], [9.964, 2.689, 10.658], [10.016, 8.405, 7.893], [2.273, 7.023, 7.122], [2.165, 5.665, 6.224], [5.893, 5.491, 11.87], [5.89, 4.426, 8.589], [10.462, 2.546, 6.302], [2.137, 4.033, 8.294], [7.879, 7.685, 6.079], [3.614, 3.604, 11.766], [8.198, 4.75, 6.388], [9.816, 9.944, 7.392], [5.176, 10.099, 6.75], [4.969, 8.501, 6.972], [7.59, 0.715, 6.284], [8.409, 2.602, 11.171], [6.729, 5.91, 10.477], [8.616, 7.689, 7.517], [5.202, 4.017, 11.838], [0.439, 6.088, 11.604], [8.987, 8.432, 11.874], [2.608, 6.528, 8.648], [7.747, 3.633, 10.15], [9.007, 10.452, 6.067], [1.866, 6.851, 11.826], [3.139, 4.596, 10.553], [7.182, 10.3, 10.27], [1.866, 10.279, 10.971], [3.49, 7.952, 6.528], [3.33, 7.482, 12.1], [9.553, 6.972, 11.529], [10.147, 0.414, 9.736], [3.573, 1.992, 11.38], [8.546, 9.016, 5.315], [0.126, 5.208, 12.897], [6.987, 0.029, 8.667], [0.841, 7.789, 7.172], [8.214, 6.169, 5.545], [1.482, 3.083, 5.941], [3.634, 8.342, 10.794], [2.82, 0.965, 10.37], [6.249, 7.796, 6.234], [5.566, 3.624, 7.19], [2.138, 5.165, 9.443], [4.678, 6.546, 12.278], [1.801, 1.921, 9.587], [2.477, 4.132, 6.709], [10.492, 2.224, 7.884], [8.167, 3.015, 12.718], [5.746, 9.773, 10.78], [3.801, 0.094, 9.388], [3.048, 8.407, 13.457], [5.664, 2.043, 7.502], [4.088, 3.887, 6.561], [4.992, 8.235, 8.561], [0.413, 9.734, 10.504], [6.736, 4.058, 6.141], [0.672, 5.369, 10.154], [9.41, 3.754, 5.958], [3.801, 0.23, 21.671], [9.417, 0.132, 19.598], [2.389, 5.487, 22.156], [2.444, 3.634, 18.103], [2.677, 8.919, 19.88], [9.01, 1.988, 23.635], [9.012, 8.984, 23.636], [2.664, 5.464, 20.001], [1.274, 0.237, 21.87], [6.525, 3.738, 21.871], [0.952, 8.988, 23.682], [6.745, 5.588, 18.334], [10.306, 0.236, 23.263], [8.741, 4.331, 14.905], [10.319, 4.009, 17.793], [2.39, 8.987, 22.156], [3.622, 4.395, 15.662], [9.011, 5.488, 23.638], [0.222, 7.166, 17.963], [9.251, 3.739, 19.562], [2.71, 7.077, 18.025], [7.965, 1.907, 19.924], [10.495, 5.436, 19.858], [7.921, 7.279, 18.178], [4.016, 7.239, 19.528], [6.82, 1.941, 18.158], [9.053, 7.231, 21.678], [3.76, 8.984, 23.629], [9.054, 0.232, 21.68], [0.951, 1.988, 23.683], [1.494, 8.838, 18.12], [8.131, 0.021, 17.977], [1.364, 5.448, 18.361], [6.526, 0.239, 21.87], [3.8, 3.734, 21.672], [1.272, 3.737, 21.868], [5.053, 7.237, 23.257], [10.476, 1.945, 19.492], [7.641, 8.988, 22.163], [2.388, 1.988, 22.155], [7.968, 9.03, 20.075], [6.199, 1.987, 23.684], [5.139, 5.431, 19.495], [7.969, 5.532, 20.064], [0.12, 10.42, 17.798], [5.053, 0.236, 23.256], [10.306, 3.736, 23.262], [1.4, 1.842, 18.056], [2.71, 1.941, 19.994], [1.275, 7.236, 21.869], [6.526, 7.238, 21.872], [4.002, 3.6, 19.46], [5.053, 3.736, 23.256], [6.2, 5.486, 23.685], [5.211, 8.979, 19.872], [6.688, 9.042, 18.498], [5.591, 0.212, 18.0], [7.64, 1.988, 22.162], [3.758, 1.985, 23.626], [3.76, 5.488, 23.627], [0.953, 5.486, 23.682], [10.305, 7.236, 23.262], [2.669, 0.246, 18.029], [9.4, 7.214, 19.582], [3.802, 7.232, 21.671], [5.25, 2.012, 19.733], [0.038, 8.934, 19.781], [9.05, 3.735, 21.68], [7.64, 5.488, 22.164], [6.2, 8.989, 23.684], [4.091, 0.285, 19.528], [7.725, 3.859, 18.251], [0.672, 4.487, 15.413], [9.395, 7.134, 14.965], [5.242, 4.031, 15.942], [0.336, 1.824, 16.272], [9.408, 0.548, 16.568], [6.284, 3.318, 14.72], [2.794, 7.808, 14.909], [10.051, 5.523, 14.489], [5.316, 3.309, 17.596], [2.071, 6.479, 14.658], [5.717, 7.187, 16.066], [8.489, 8.369, 14.857], [5.45, 7.522, 17.816], [7.109, 8.168, 15.534], [8.192, 8.552, 13.321], [2.319, 4.658, 14.608], [9.113, 9.645, 15.43], [9.811, 3.322, 16.17], [8.407, 2.059, 16.588], [6.194, 5.539, 16.323], [2.045, 8.699, 15.881], [2.764, 3.934, 13.073]]}, "structure_after_r2SCAN": {"cell_angstrom": [10.5, 10.5, 29.0], "elements": "O O O Si O O Si O O Si Si Si O O Si Si O Si O Si O Si Si Si O O Si O Si O O O Si Si O O Si O O Si O O Si O O O O O O O O O O Si O Si Si O O Si O O O O O O O O Si O O O O Hf Hf O O O O O O O O Hf Hf O O Hf O O O Hf O O O O Hf Hf O O O O Hf O Hf O O O Hf O Hf Hf O O O O O Hf Hf Hf O O O Hf Hf O O Hf O Hf O O O Hf O Hf O O O O Hf O Hf O O O Al O Al O P Al O O Al P O O O Al O Al O O O O", "tags": "0110111100111100010000100000110111010111101111010000110011100111100010102121122122212112121111111122221112222122121112211221221112222211211222111111111111111111111111", "positions_angstrom": [[9.99, 1.163, 5.512], [7.814, 1.08, 10.937], [4.666, 7.231, 15.163], [6.334, 0.602, 7.302], [0.117, 8.477, 9.438], [7.086, 5.169, 13.136], [7.685, 3.74, 13.809], [10.302, 9.326, 11.927], [8.33, 4.993, 8.005], [7.31, 4.896, 9.269], [0.278, 1.856, 9.401], [4.606, 9.161, 9.84], [8.103, 8.938, 10.635], [10.048, 2.691, 10.572], [10.016, 8.405, 7.893], [2.273, 7.023, 7.122], [2.165, 5.665, 6.224], [6.027, 5.357, 11.873], [5.89, 4.426, 8.589], [10.462, 2.546, 6.302], [2.137, 4.033, 8.294], [7.879, 7.685, 6.079], [3.781, 3.494, 11.617], [8.198, 4.75, 6.388], [9.816, 9.944, 7.392], [5.176, 10.099, 6.75], [4.969, 8.501, 6.972], [7.59, 0.715, 6.284], [8.498, 2.554, 11.054], [6.84, 5.884, 10.511], [8.616, 7.689, 7.517], [5.366, 3.887, 11.705], [0.518, 5.992, 11.539], [9.048, 8.321, 11.786], [2.608, 6.528, 8.648], [7.764, 3.574, 10.076], [9.007, 10.452, 6.067], [1.949, 6.752, 11.795], [3.256, 4.562, 10.491], [7.217, 10.259, 10.253], [1.919, 10.24, 10.959], [3.49, 7.952, 6.528], [3.445, 7.317, 12.041], [9.65, 6.884, 11.432], [10.211, 0.39, 9.736], [3.728, 1.902, 11.214], [8.546, 9.016, 5.315], [0.221, 5.013, 12.743], [6.987, 0.029, 8.667], [0.841, 7.789, 7.172], [8.214, 6.169, 5.545], [1.482, 3.083, 5.941], [3.717, 8.256, 10.796], [2.878, 0.888, 10.291], [6.249, 7.796, 6.234], [5.566, 3.624, 7.19], [2.208, 5.148, 9.427], [4.78, 6.375, 12.234], [1.876, 1.844, 9.496], [2.477, 4.132, 6.709], [10.492, 2.224, 7.884], [8.387, 2.93, 12.603], [5.773, 9.771, 10.785], [3.816, -0.012, 9.317], [3.279, 8.204, 13.429], [5.664, 2.043, 7.502], [4.088, 3.887, 6.561], [4.992, 8.235, 8.561], [0.462, 9.701, 10.493], [6.736, 4.058, 6.141], [0.737, 5.304, 10.092], [9.41, 3.754, 5.958], [4.492, -0.336, 21.401], [10.02, -0.392, 19.328], [3.079, 4.921, 21.886], [2.981, 3.079, 17.885], [3.334, 8.386, 19.655], [9.7, 1.422, 23.365], [9.702, 8.418, 23.367], [3.316, 4.902, 19.733], [1.964, -0.328, 21.6], [7.215, 3.173, 21.601], [1.642, 8.422, 23.412], [7.332, 5.062, 18.065], [10.996, -0.329, 22.993], [8.985, 4.025, 14.841], [10.831, 3.546, 17.547], [3.08, 8.421, 21.886], [3.945, 4.053, 15.556], [9.701, 4.923, 23.368], [0.806, 6.62, 17.713], [9.836, 3.208, 19.294], [3.288, 6.555, 17.806], [8.592, 1.359, 19.658], [11.13, 4.896, 19.634], [8.507, 6.727, 17.906], [4.641, 6.701, 19.278], [7.372, 1.405, 17.913], [9.743, 6.666, 21.408], [4.45, 8.419, 23.359], [9.744, -0.334, 21.41], [1.642, 1.422, 23.414], [2.076, 8.316, 17.938], [8.709, -0.448, 17.72], [1.961, 4.914, 18.13], [7.216, -0.326, 21.6], [4.491, 3.168, 21.403], [1.963, 3.171, 21.598], [5.744, 6.671, 22.988], [11.09, 1.424, 19.221], [8.332, 8.422, 21.893], [3.078, 1.422, 21.885], [8.608, 8.484, 19.777], [6.89, 1.421, 23.414], [5.774, 4.885, 19.254], [8.606, 4.99, 19.78], [0.693, 9.918, 17.533], [5.743, -0.33, 22.986], [10.996, 3.17, 22.992], [1.998, 1.283, 17.791], [3.355, 1.382, 19.734], [1.965, 6.67, 21.6], [7.217, 6.673, 21.602], [4.598, 3.055, 19.202], [5.744, 3.171, 22.987], [6.89, 4.921, 23.415], [5.874, 8.451, 19.62], [7.302, 8.511, 18.201], [6.17, -0.328, 17.721], [8.33, 1.422, 21.892], [4.449, 1.419, 23.356], [4.45, 4.922, 23.357], [1.643, 4.92, 23.412], [10.996, 6.67, 22.992], [3.259, -0.307, 17.808], [10.008, 6.667, 19.306], [4.493, 6.667, 21.401], [5.889, 1.47, 19.479], [0.658, 8.405, 19.528], [9.741, 3.17, 21.41], [8.331, 4.922, 21.894], [6.89, 8.423, 23.414], [4.725, -0.271, 19.266], [8.24, 3.31, 18.018], [0.976, 4.108, 15.161], [9.672, 6.804, 14.774], [5.556, 3.598, 15.792], [0.873, 1.388, 16.039], [9.976, 0.114, 16.33], [6.534, 2.91, 14.531], [3.196, 7.474, 14.817], [10.281, 5.172, 14.374], [5.778, 2.778, 17.36], [2.463, 6.159, 14.568], [6.114, 6.736, 15.88], [8.793, 8.047, 14.727], [5.983, 6.998, 17.625], [7.492, 7.862, 15.563], [8.292, 8.269, 13.257], [2.642, 4.362, 14.511], [9.536, 9.283, 15.193], [10.278, 2.866, 15.951], [8.939, 1.592, 16.308], [6.581, 5.076, 16.095], [2.484, 8.337, 15.826], [2.957, 3.724, 12.95]]}, "run_times": ["melt and quench of 2 cells with the learned potential PET-MAD, 64 runs (166 atoms): 2,057 to 5,194 s each on 4 vCPUs (AMD EPYC, Intel Xeon).", "r²SCAN relaxation, 127 runs (166 atoms): 99 to 726 s each on 16 vCPUs (AMD EPYC, Intel Xeon).", "HSE06 single point, 4 runs (166 atoms): 439 to 823 s each on 16 vCPUs (AMD EPYC, Intel Xeon)."]}